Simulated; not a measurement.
{"material": "AlN with Sc on 8.33% of the cation sites, as a (0001) film at -2% biaxial strain", "series": ["AlN with 4 Sc on cation sites, in a cell of 48 formula units, as a film: the strain changes", "AlN with 4 X on cation sites, in a cell of 48 formula units, as a film at -2% strain: the element X changes", "AlN with n Sc on cation sites, in a cell of 48 formula units, as a film at -2% strain: the number n changes"], "method": "Plane-wave PAW DFT in our DFT code, with static nuclei, in a neutral periodic cell of 48 formula units, Al44Sc4N48. Structures were searched with the learned potential PET-MAD, which also proposed the steps, and relaxed on r²SCAN+rVV10's forces at the k-point (¼, ¼, ¼). Values in r²SCAN, PBEsol and LDA are each relaxed again in that functional, on its own lattice, and HSE06's are single points on the r²SCAN+rVV10 structures. Energies, gaps and charges are taken on four k-points that include Γ, after a search for lower electronic states, which also tries spin in the main method, and in the others if the gap is narrow. A gap is between the last filled and the first empty level there, a defect's included. The smooth cutoff is centred at 570 eV, or 510 eV in HSE06. The film is a bulk cell with no surfaces, whose plane is held at this strain from the same composition's stress-free wurtzite phase (positive is tensile). Its height is free. The cations are in one fixed quasi-random arrangement. Coordinations are Hoppe's effective ones, with their weighted bond lengths. The dopants' and vacancies' sites aren't searched again in the reversed state, so it can differ in energy. Uniform reversal is a climbing elastic band on which the columns of atoms along c are held in step. The atoms are otherwise free. A barrier is its top over the starting state. That top wasn't tested for a second unstable direction, so a lower way may lie beside it. The polarisation is half the charge that a reversal moves along c, by Berry phases. Those phases, and the images' and the reversed state's energies, are at (¼, ¼, ¼). The steepest slope is the field along c at which the band's own path would run downhill throughout. Nothing is relaxed in a field, so it only estimates the intrinsic coercive field. Real films switch by nuclei and moving walls, at lower fields. The free path holds no atoms, and its barrier depends on the cell's size. It was searched with PET-MAD, on which its way between the saddles rests. The other methods have only the saddle that is highest in the main one.", "known_errors": ["The checks against measurements give mean differences, for r²SCAN+rVV10 unless another method is named. Our marks were set beforehand. A value's is in brackets, and changes between compositions or stresses have to be within 50% of their size, with 80% going the right way.", "The polarisation, against the remanent one of AlScN, AlBN, AlYN, AlGdN, GaScN and ZnMgO films: 7% off on 15 values (mark 10%); the changes are 37% off; 6 of 6 go the right way. This met our marks.", "The steepest slope of a uniform reversal's energy against its polarisation, in stress-free cells, against alloy films' coercive fields: 4.0 times as large on 9 values (mark 50%). This missed our marks. In clamped AlScN it's 6 times. Films switch by nuclei and moving walls.", "That slope's relative changes, against those of coercive fields: the changes are 39% off; 12 of 14 go the right way. This met our marks.", "Barriers have no measured values. Other dopants weren't checked, nor the effects of vacancies.", "VASP's r²SCAN+rVV10 differs by 1% on 6 barriers (of 228 meV per formula unit on average).", "In undoped crystals, on 24 barriers (of 409 meV per formula unit on average), the differences from the RPA are 3% for r²SCAN+rVV10, 4% for r²SCAN, 8% for PBEsol, 4% for LDA and 2% for HSE06.", "The free path is searched twice, the second time harder, and the lower sound one is kept. ", "Our DFT code warns that the Berry phases' mesh is coarse, but 2×2×4 k-points changed 7 polarisations by 0.2% at most.", "Another quasi-random arrangement of the dopants changed 12 uniform barriers by 4% on average, and 19 meV per formula unit at most."], "starting_state": {"r²SCAN+rVV10": {"a_A": 3.079, "c_A": 5.055, "c_over_a": 1.642, "mean_u": 0.3777, "least_and_most_buckling_of_a_column_A": [0.53, 0.66], "volume_per_cation_site_A3": 20.75, "by_element": {"Al": {"coordination": 4.0, "bond_A": 1.876, "bader_charge_e": 2.5}, "Sc": {"coordination": 4.0, "bond_A": 2.034, "bader_charge_e": 1.87}, "N": {"coordination": 3.9, "bond_A": 1.884, "bader_charge_e": -2.45}}, "mean_stress_in_the_plane_GPa": -9.5}, "gap_eV": {"r²SCAN+rVV10": 4.89, "HSE06": 5.83}}, "uniform_reversal": {"by the layered hexagonal structure": {"motion": "Each buckled layer flattens, and buckles the other way.", "barrier_meV_per_formula_unit": {"r²SCAN+rVV10": 548.7, "r²SCAN": 551.3, "PBEsol": 504.6, "LDA": 516.7, "HSE06": 542.9}, "polarisation_uC_per_cm2": {"r²SCAN+rVV10": 139.7, "r²SCAN": 139.3, "PBEsol": 138.8, "LDA": 141.1}, "steepest_slope_as_a_field_there_and_back_MV_per_cm": {"r²SCAN+rVV10": [43.4, 43.4], "r²SCAN": [43.4, 43.4], "PBEsol": [40.2, 40.3], "LDA": [42.3, 42.5]}, "reversed_state's_energy_meV_per_formula_unit": {"r²SCAN+rVV10": 0.0, "r²SCAN": 0.0, "PBEsol": 0.0, "LDA": 0.0}, "r²SCAN+rVV10": {"anions'_mean_travel_against_the_cations_A": 1.236, "effective_charge_of_an_anion_over_that_travel_e": -2.93, "images": {"charge_switched_uC_per_cm2": [0.0, 7.8, 21.4, 42.6, 71.4, 104.9, 139.7, 174.5, 208.0, 236.8, 257.9, 271.5, 279.3], "energy_meV_per_formula_unit": [0.0, 25.0, 97.7, 215.9, 367.6, 498.7, 548.7, 498.6, 367.2, 215.5, 97.8, 25.1, 0.0], "largest_force_left_eV_per_A": 0.03}}, "top": {"r²SCAN+rVV10": {"a_A": 3.079, "c_A": 4.531, "c_over_a": 1.472, "mean_u": 0.5, "least_and_most_buckling_of_a_column_A": [0.0, 0.0], "volume_per_cation_site_A3": 18.6, "by_element": {"Al": {"coordination": 3.2, "bond_A": 1.777, "bader_charge_e": 2.53}, "Sc": {"coordination": 4.0, "bond_A": 1.979, "bader_charge_e": 1.84}, "N": {"coordination": 3.2, "bond_A": 1.786, "bader_charge_e": -2.47}}, "mean_stress_in_the_plane_GPa": -49.5}, "gap_eV": {"r²SCAN+rVV10": 3.08, "HSE06": 3.9}}}}, "lowest_free_path_found": {"search": "PET-MAD relaxed 10 paths, towards 1 reversed state. The one that was kept, by its r²SCAN+rVV10 top, began as the route by the layered hexagonal structure, taken by single columns. It has 22 high summits in PET-MAD, of which r²SCAN+rVV10 refined 1.", "barrier_meV_per_formula_unit": {"r²SCAN+rVV10": 87.1, "r²SCAN": 82.6, "PBEsol": 85.9, "LDA": 89.9, "HSE06": 83.1}, "r²SCAN+rVV10": {"barrier_eV_per_cell": 4.18, "barrier_over_the_lowest_uniform_one": 0.16, "columns_at_the_top": {"under a fifth of the way": 13, "on their way": 1, "over four fifths of the way": 10}}, "top": {"r²SCAN+rVV10": {"a_A": 3.079, "c_A": 5.173, "c_over_a": 1.68, "mean_u": 0.4824, "least_and_most_buckling_of_a_column_A": [-0.7, 0.7], "volume_per_cation_site_A3": 21.23, "by_element": {"Al": {"coordination": 3.9, "bond_A": 1.869, "bader_charge_e": 2.5}, "Sc": {"coordination": 4.0, "bond_A": 2.036, "bader_charge_e": 1.88}, "N": {"coordination": 3.9, "bond_A": 1.877, "bader_charge_e": -2.45}}, "mean_stress_in_the_plane_GPa": -9.7}, "gap_eV": {"r²SCAN+rVV10": 4.33, "HSE06": 5.07}}}, "changes": {"from": "AlN with Sc on 8.33% of the cation sites, as a (0001) film at 0% biaxial strain", "the barrier to uniform reversal by the layered hexagonal structure, in meV per formula unit": {"r²SCAN+rVV10": 169.6, "r²SCAN": 166.0, "PBEsol": 165.8, "LDA": 173.5, "HSE06": 167.0, "methods_agree_on_the_sign": "yes"}, "the barrier on the lowest free path found, in meV per formula unit": {"r²SCAN+rVV10": 3.6, "r²SCAN": 2.7, "PBEsol": 4.3, "LDA": 4.9, "HSE06": 2.7, "methods_agree_on_the_sign": "yes"}, "the polarisation that reverses by the layered hexagonal structure, in μC/cm²": {"r²SCAN+rVV10": 10.4, "r²SCAN": 10.1, "PBEsol": 10.6, "LDA": 11.0, "methods_agree_on_the_sign": "yes"}}, "r²SCAN+rVV10_structure_at_the_top_by_the_layered_hexagonal_structure": {"cell_A": [[9.237, 0.0, 0.0], [0.0, 10.666, 0.0], [0.0, 0.0, 9.062]], "fractional_positions": {"Al": "0.0006 0.0012 0.9708; 0.1667 0.2511 0.9706; 0.0018 0.1675 0.2151; 0.1649 0.4177 0.2169; 0.9945 0.0022 0.4679; 0.1618 0.2502 0.4679; 0.9999 0.1678 0.7237; 0.1631 0.4160 0.7204; 0.9998 0.4995 0.9673; 0.1655 0.7501 0.9682; 0.0024 0.6653 0.2149; 0.1641 0.9150 0.2172; 0.9938 0.5001 0.4715; 0.1599 0.7495 0.4705; 0.9993 0.6654 0.7240; 0.1623 0.9165 0.7213; 0.3317 0.9993 0.9696; 0.4998 0.2469 0.9703; 0.3309 0.1675 0.2160; 0.4986 0.4116 0.2186; 0.5047 0.2466 0.4691; 0.3296 0.1634 0.7230; 0.3327 0.5009 0.9679; 0.4994 0.7516 0.9679; 0.3303 0.6683 0.2146; 0.4993 0.9212 0.2165; 0.5042 0.7514 0.4714; 0.3312 0.6726 0.7231; 0.5014 0.9176 0.7226; 0.6675 0.9994 0.9686; 0.8336 0.2491 0.9718; 0.6674 0.1660 0.2152; 0.8363 0.4123 0.2154; 0.6727 0.0006 0.4705; 0.8336 0.2493 0.4671; 0.6708 0.1621 0.7237; 0.8368 0.4146 0.7237; 0.6682 0.4993 0.9696; 0.8351 0.7513 0.9687; 0.8358 0.9209 0.2160; 0.6729 0.4995 0.4702; 0.8357 0.7516 0.4710; 0.6696 0.6710 0.7220; 0.8361 0.9174 0.7231", "Sc": "0.3317 0.9986 0.4692; 0.5025 0.4140 0.7209; 0.3316 0.5024 0.4682; 0.6674 0.6667 0.2185", "N": "0.0014 0.0031 0.2148; 0.1662 0.2517 0.2154; 0.9987 0.1660 0.4705; 0.1514 0.4125 0.4660; 0.9997 0.0026 0.7239; 0.1665 0.2505 0.7230; 0.0006 0.1678 0.9683; 0.1672 0.4174 0.9718; 0.9984 0.5002 0.2149; 0.1653 0.7491 0.2148; 0.9979 0.6638 0.4723; 0.1494 0.9116 0.4675; 0.9996 0.4995 0.7239; 0.1632 0.7516 0.7239; 0.9994 0.6658 0.9667; 0.1659 0.9164 0.9712; 0.3304 0.0011 0.2192; 0.4991 0.2461 0.2154; 0.3321 0.1801 0.4689; 0.5139 0.4107 0.4709; 0.3305 0.9966 0.7198; 0.5008 0.2330 0.7235; 0.3316 0.1655 0.9701; 0.4991 0.4154 0.9679; 0.3343 0.5005 0.2190; 0.4878 0.7580 0.2152; 0.3326 0.6836 0.4706; 0.5153 0.9136 0.4724; 0.3212 0.5074 0.7181; 0.5012 0.7505 0.7240; 0.3331 0.6672 0.9677; 0.4993 0.9184 0.9667; 0.6675 0.9998 0.2148; 0.8349 0.2470 0.2187; 0.6696 0.1645 0.4670; 0.8337 0.4139 0.4693; 0.6696 0.9974 0.7244; 0.8329 0.2493 0.7203; 0.6679 0.1660 0.9720; 0.8344 0.4148 0.9698; 0.6671 0.4857 0.2147; 0.8473 0.7577 0.2200; 0.6690 0.6656 0.4697; 0.8340 0.9166 0.4698; 0.6811 0.5075 0.7246; 0.8358 0.7523 0.7196; 0.6675 0.6677 0.9705; 0.8346 0.9173 0.9693"}}, "run_times": ["one route's r²SCAN+rVV10 relaxations and elastic bands in our DFT code, with starts and steps from PET-MAD (96 atoms): 496 s on 8 vCPUs (AMD EPYC).", "a search for paths with PET-MAD, and its r²SCAN+rVV10 saddles in our DFT code, 2 runs (96 atoms): 1,757 to 4,183 s each on 16 vCPUs (AMD EPYC, Intel Xeon).", "r²SCAN+rVV10 single points in our DFT code, with a search for lower electronic states and Bader charges (96 atoms): 224 s on 16 vCPUs (AMD EPYC).", "the phases, bands and saddle relaxed again in r²SCAN, in our DFT code, with steps from PET-MAD (96 atoms): 354 s on 8 vCPUs (AMD EPYC).", "r²SCAN single points in our DFT code, with a search for lower electronic states (96 atoms): 90 s on 16 vCPUs (AMD EPYC).", "the phases, bands and saddle relaxed again in PBEsol, in our DFT code, with steps from PET-MAD (96 atoms): 207 s on 8 vCPUs (AMD EPYC).", "PBEsol single points in our DFT code, with a search for lower electronic states (96 atoms): 22 s on 16 vCPUs (AMD EPYC).", "the phases, bands and saddle relaxed again in LDA, in our DFT code, with steps from PET-MAD (96 atoms): 356 s on 8 vCPUs (AMD EPYC).", "LDA single points in our DFT code, with a search for lower electronic states (96 atoms): 25 s on 16 vCPUs (AMD EPYC).", "HSE06 single points in our DFT code, with a search for lower electronic states (96 atoms): 24 s on one H200.", "r²SCAN+rVV10 single points in our DFT code, with a search for lower electronic states and Berry phases (96 atoms): 180 s on 16 vCPUs (AMD EPYC).", "r²SCAN single points in our DFT code, with a search for lower electronic states and Berry phases (96 atoms): 191 s on 16 vCPUs (AMD EPYC).", "PBEsol single points in our DFT code, with a search for lower electronic states and Berry phases (96 atoms): 44 s on 16 vCPUs (AMD EPYC).", "LDA single points in our DFT code, with a search for lower electronic states and Berry phases (96 atoms): 46 s on 16 vCPUs (AMD EPYC)."]}